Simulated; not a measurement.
{"formula": "Ba2Rh3Sn5", "space_group": "Ibam", "property": "Bader charges", "method": {"name": "r²SCAN, with Bader's analysis of the density", "program": "our DFT code", "known_error": "In our tests on over 100 crystals, our DFT code's and VASP's mean charges of an element differed by 0.01 e in the median, and by about 0.3 e at most, in perchlorates, where our DFT code's match a calculation with all the electrons."}, "notes": ["Sites are numbered by element in the order of the structure's list, and are given only where an element's atoms differ by 0.05 e or more.", "A Bader charge is not an oxidation state: in a salt it's usually smaller, and in an alloy it also counts how the atoms share the space.", "Our own script averages the atoms' charges, and gives any maximum of the density on a bond between two like atoms of a non-metal or metalloid to those atoms.", "Electrons between the atoms, as in an electride, count as an atom's unless the density has a maximum there.", "The values leave out spin–orbit coupling."], "values": {"mean_charges_e": {"Ba": 1.22, "Rh": -0.89, "Sn": 0.05}, "charges_of_unlike_sites_e": {"Rh1": -0.72, "Rh2": -0.97, "Sn1": 0.28, "Sn2": -0.04, "Sn3": 0.01}, "mean_basin_volumes_Å3": {"Ba": 25.5, "Rh": 23.6, "Sn": 24.5}}, "structure": {"cell": {"a": 11.164, "b": 13.454, "c": 6.505}, "sites": [["Ba", "8j", 0.2337, 0.3606, 0], ["Rh", "4a", 0, 0, 0.25], ["Rh", "8j", 0.106, 0.634, 0], ["Sn", "4b", 0.5, 0, 0.25], ["Sn", "8g", 0, 0.2317, 0.25], ["Sn", "8j", 0.1569, 0.0928, 0]], "relaxed_in": "r²SCAN", "starting_structure": "a calculated one from the Alexandria database"}, "ground_state": {"method": "r²SCAN", "program": "our DFT code", "energy_above_hull_meV_per_atom": 36, "magnetic_order": "none"}, "run_times": {"this_property": ["Our DFT code, r²SCAN single point with Bader charges (20 atoms, 192 k-points): 29 s on 16 vCPUs (Intel Xeon)."]}}